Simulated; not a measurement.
{"formula": "Rh3Tl2S2", "space_group": "R-3m", "property": "electron–phonon coupling and superconductivity", "method": {"name": "Harmonic phonons and their coupling to the electrons by linear response in PBEsol, with spin–orbit coupling, and then the isotropic Eliashberg equations, with an assumed μ* of 0.13, the conventional value (arXiv:cond-mat/9604124), which we take at the phonons' root mean square energy", "program": "dft", "known_error": "In our tests on 11 heavy superconductors it gave 0.4 to 3.4 times the measured transition temperatures, and typically 0.8 times."}, "notes": ["The mesh of phonons stands for a supercell 11 Å wide. The electrons' smearing of 0.4 eV, with which the phonons were calculated, can hide a weak charge-density wave. For the sums over the Fermi surface, the phonons and their coupling were interpolated onto a much denser mesh.", "Our own script gets the gap at 0 K, which is Δ and not 2Δ, from the isotropic transition by Mitrović's fit, the coherence length from that gap, and the penetration depth from λ and the plasma energy, as means over directions for a crystal without defects.", "It's in PBEsol since we don't run r²SCAN's linear response with spin–orbit coupling."], "caution": "Some of these results are doubtful; see the notes after them.", "structure": {"cell": {"a": 5.689, "c": 14.077}, "sites": [["Rh", "9d", 0.5, 0, 0.5], ["Tl", "3a", 0, 0, 0], ["Tl", "3b", 0, 0, 0.5], ["S", "6c", 0, 0, 0.2805]], "relaxed_in": "r²SCAN", "starting_structure": "a calculated one from the Materials Project"}, "values": {"electron_phonon_coupling_lambda": 0.76, "lambda_by_the_element_that_moves": {"Rh": 0.4, "Tl": 0.26, "S": 0.11}, "three_lowest_branches_share_of_lambda_percent": 19, "most_strongly_coupled_share_of_the_zone_that_gives_half_of_lambda_percent": 38, "superconducting_temperature_K": 4.3, "superconducting_temperature_at_other_mu_star_K": {"0.10": 5.6, "0.16": 3.2}, "superconducting_temperature_anisotropic_K": 4.9, "superconducting_temperature_by_mcmillans_formula_K": 4.7, "superconducting_temperature_by_allen_and_dynes_formula_K": 4.9, "superconducting_gap_meV": 0.68, "gap_spread_percent": 41, "london_penetration_depth_nm": 91, "coherence_length_nm": 50, "sommerfeld_coefficient_with_phonon_enhancement_mJ_per_K2_per_mol_of_formula_units": 21, "states_of_both_spins_at_fermi_level_per_eV_per_atom": 0.72, "plasma_energy_eV": 2.9, "root_mean_square_fermi_speed_1e6_m_per_s": 0.28, "coupling_weighted_logarithmic_mean_phonon_energy_meV": 12, "coupling_weighted_root_mean_square_phonon_energy_meV": 17, "lambda_times_mean_square_phonon_energy_meV2": 230, "phonon_energy_below_which_half_of_lambda_lies_meV": 11, "highest_phonon_energy_meV": 50}, "ground_state": {"method": "r²SCAN", "program": "dft", "energy_above_hull_meV_per_atom": 0, "magnetic_order": "none"}, "notes_on_the_results": {"notes": ["The values aren't for the structure given, but for the one to which it relaxes again in PBEsol without spin–orbit coupling, where its volume is 3.0% smaller.", "The density of states is averaged over much less than 0.1 eV, and a mean over that range differs from it.", "The anisotropic transition temperature is from equations that let the gap vary over the Fermi surface, and follow the density of states away from the Fermi level. At a quarter of that temperature, the middle 90% of the states at the Fermi level have gaps of 0.57 to 0.88 meV, a spread of 41% of their mean.", "With an eighth of the points on the mesh for the Fermi surface, λ comes out within 1%, and the transition within 0.1 K. The full mesh's density of states is within 3% of the converged one. The phonons' own mesh wasn't refined.", "The Fermi level lies on a narrow peak, where the density of states is 25% above its mean over about 0.2 eV either way. The smeared phonons don't feel that peak, and scattering would wash it out, so λ may be too high. Spin fluctuations are left out, and if they are strong here they would lower the transition, or remove it."]}, "run_times": {"this_property": ["PBEsol single point, 2 runs (7 atoms): 5 s (4×4×4 k-mesh) and 10 s (9×9×9 k-mesh) on 4 vCPUs (Intel Xeon).", "PBEsol relaxation (7 atoms, 7×7×7 k-mesh, 5 steps): 13 s on 4 vCPUs (Intel Xeon).", "PBEsol+SOC DFPT electron–phonon coupling with its ground state, Boltzmann resistivity and Eliashberg equations (7 atoms, 6×6×6 k-mesh, 2×2×2 q-mesh, 16×16×16 fine k- and q-mesh): 26 min on 60 vCPUs (Intel Xeon).", "Together these used 27 vCPU-hours."]}}